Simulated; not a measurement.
{"formula": "RhGeTe", "space_group": "P2_1", "property": "effective masses", "method": {"name": "r²SCAN without spin–orbit coupling or phonons, as the bare bands' conductivity masses, averaged over each edge's carriers at 300 K", "program": "The DFT code and BoltzTraP2 26.3.1", "known_error": "We have no test on the edges of a gap that may lie between d levels, whose masses depend strongly on the functional."}, "notes": ["A carrier's mass is the harmonic mean over directions.", "The distance to the next band is the least at one k-point, among the states within 0.1 eV of the edge.", "Spin–orbit coupling on its heavy atoms can change the masses markedly.", "Coordinates of k are in the reciprocal axes of the conventional cell."], "caution": "The crystal's structure or ground state is in some doubt; see the notes after the results.", "values": {"electron_mass_mₑ": 0.91, "electron_masses_by_direction_mₑ": {"along c": 0.48, "normal to the bc plane": 1.1, "along b": 3.2}, "electron_density_of_states_mass_mₑ": 1.3, "effective_density_of_conduction_states_at_300_K_per_cm3": 3.7e+19, "conduction_bottom_at": "zone-boundary point k = (0, 0, 0.5)", "distance_to_the_next_conduction_band_eV": 0.31, "hole_mass_mₑ": 0.53, "hole_masses_by_direction_mₑ": {"normal to the bc plane": 0.29, "along c": 0.83, "along b": 1.0}, "hole_density_of_states_mass_mₑ": 1.3, "effective_density_of_valence_states_at_300_K_per_cm3": 3.9e+19, "valence_top_at": "near k = (0.45, 0, 0.07)", "distance_to_the_next_valence_band_eV": 0.32}, "structure": {"cell": {"a": 6.42, "b": 6.388, "c": 6.513, "beta": 115.2}, "sites": [["Rh", "2a", 0.2242, 0, 0.467], ["Rh", "2a", 0.2292, 0.5015, 0.9511], ["Ge", "2a", 0.1473, 0.3466, 0.5775], ["Ge", "2a", 0.3536, 0.8525, 0.8686], ["Te", "2a", 0.1651, 0.1213, 0.0654], ["Te", "2a", 0.3433, 0.6191, 0.3792]], "relaxed_in": "r²SCAN", "starting_structure": "a calculated one from the Alexandria database"}, "ground_state": {"method": "r²SCAN", "program": "dft", "energy_above_hull_meV_per_atom": 105, "magnetic_order": "none"}, "notes_on_the_results": {"notes": ["The remaining notes are on the crystal's structure and ground state.", "The crystal lies 105 meV per atom above another structure of this formula, one from the Materials Project in space group Pbca.", "In r²SCAN, a gap as narrow as this crystal's is often half the real one, or less."]}, "run_times": {"this_property": ["r²SCAN single point with band energies, 5 runs (12 atoms, 90 k-points): from 24 s (bands at 75 k-points) to 59 s (bands at 320 k-points) on 16 vCPUs (Intel Xeon), summing to 4.1 min.", "r²SCAN single point with band energies, 2 runs (12 atoms, 90 k-points): 23 s (bands at 1 k-point) and 47 s (bands at 40 k-points) on 4 vCPUs (Intel Xeon).", "BoltzTraP2, band interpolation and Boltzmann transport (12 atoms, 4 bands, 626 irreducible k-points): 25 s on 4 vCPUs (AMD EPYC).", "Together these used 72 vCPU-minutes."]}}